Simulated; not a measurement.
{"formula": "La3ScSe4", "space_group": "Cmmm", "property": "band gap", "method": {"name": "HSE06, without phonons or spin–orbit coupling", "program": "dft", "known_error": "In our tests HSE06 closed several narrow gaps, of up to 0.3 eV, and an optical one of 0.75 eV. A zero can also be false where the real crystal has a lower symmetry."}, "notes": ["The calculation keeps the crystal's symmetry, so it could miss a gap that needs orbitals or charges to order, or atoms to pair."], "structure": {"cell": {"a": 8.457, "b": 11.862, "c": 4.17}, "sites": [["La", "2a", 0, 0, 0], ["La", "4f", 0.25, 0.25, 0.5], ["Sc", "2b", 0.5, 0, 0], ["Se", "4h", 0.2735, 0, 0.5], ["Se", "4i", 0, 0.2629, 0]], "relaxed_in": "r²SCAN+rVV10", "starting_structure": "a calculated one from the Alexandria database"}, "values": {"band_gap_eV": 0.0}, "ground_state": {"method": "r²SCAN+rVV10", "program": "dft", "energy_above_hull_meV_per_atom": 58, "band_gap_eV": 0.0, "magnetic_order": "none"}, "run_times": {"this_property": ["HSE06 single point with band energies (8 atoms, 105 k-points, bands at 13 k-points): 33 s on 16 vCPUs (AMD EPYC)."]}}